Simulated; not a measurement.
{"formula": "SrLaAl", "space_group": "Cmcm", "property": "magnetic ground state among collinear orders", "method": {"name": "r²SCAN", "program": "dft", "known_error": "On metals with no moment on V to Ni or in an f shell in our tests, it told rightly whether a magnet has a net moment or is an antiferromagnet in 4 of 7, gave moments to 7 of 18 that have no magnetic order, and made weak magnets' moments several times too large. Its competing phases and elements may have used any of our builds. Put on one zero, their energies agreed within 0.13 meV per atom in nine of ten, but about one magnetic run in fifty ended in another state."}, "notes": ["The moments are spins alone, and a site's is that within a sphere whose radius is about 0.4 of its atom's shortest bond."], "caution": "Some of these results are doubtful; see the notes after them.", "structure": {"cell": {"a": 4.637, "b": 22.817, "c": 4.371}, "sites": [["Sr", "4c", 0, 0.1871, 0.25], ["La", "4c", 0, 0.4284, 0.25], ["Al", "4c", 0, 0.0332, 0.25]], "relaxed_in": "r²SCAN", "starting_structure": "a calculated one from the Alexandria database"}, "values": {"magnetic_order": "antiferromagnetic", "kind_of_order_is_decided_in_this_method": true, "net_moment_μB_per_formula_unit": 0.0, "site_moments_μB": {"Sr": [0.03, -0.03], "La": [0.02, -0.02]}, "list_of_orders": [{"order": "the ground state's order (spins opposed in none of the La–La pairs at 3.88 Å, all at 4.66 Å and half at 8.79 Å)", "energy_meV_per_magnetic_atom": -7.9}, {"order": "spins opposed in all of the La–La pairs at 3.88 Å, all at 4.66 Å and half at 8.79 Å", "energy_meV_per_magnetic_atom": -4.9}, {"order": "parallel spins", "energy_meV_per_magnetic_atom": 0}, {"order": "an opposed order", "energy_meV_per_magnetic_atom": 11.1}]}, "ground_state": {"method": "r²SCAN", "program": "dft", "energy_above_hull_meV_per_atom": null}, "notes_on_the_results": {"notes": ["By their coarse meshes of k-points, the list's energies can be several meV off.", "Spins are parallel out to 4.37 Å, and opposed in all of the La–La pairs at 4.64 Å and in all at 6.08 Å. Each spin is spread over several atoms or lies between them. The spin density's absolute value adds up to 0.87 μB per formula unit, and the moments within atomic spheres, without their signs, to 0.05. The state that counts as parallel spins has a net moment of 0.95 μB per formula unit. DFT often gives a metal weak moments that the real one lacks, so this one's may not be real.", "This is the lowest state found from 18 collinear starts. The list's distances and energies, per La, are from rougher runs with fewer k-points, on the structure relaxed from parallel spins. With the two compared states relaxed and with the full k-points, this state lies 8.4 meV per La below parallel spins. Most of the moment lies outside the spheres of the atoms that count as magnetic, so these energies aren't couplings between those atoms' spins. The list leaves out the starts that lost their opposed spins, or that were compared only on other k-points, and some higher states. On the structure relaxed from parallel spins, this order lies 5.3 meV per La below them with the full k-points, and 6.1 below them with a finer mesh."]}}